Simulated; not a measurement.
{"formula": "DyPdBi", "space_group": "F-43m", "property": "point defect", "of": {"defect": "C on Bi's site"}, "method": {"name": "HSE06 supercell at one k-point, with the atoms held where r²SCAN left them after a search in PBEsol, and corrected for its size", "program": "VASP 6.6.1, with our DFT code for the band gap and the permittivities, and pydefect 0.10.1 for the correction", "known_error": "Only two deep acceptors' levels were checked, which were 0.06 and 0.13 eV deeper than measured; those tests had no host whose gap r²SCAN closes."}, "notes": ["This method can miss carriers that trap themselves on low-spin Co in its oxides, so it may miss one on Pd here, and a shallow level may in truth be deep.", "A shallow level's depth isn't the hybrid's own, since the model takes its mass and permittivity from the study in r²SCAN.", "The remaining notes are on the crystal's structure and ground state.", "Dy is calculated as trivalent, with its 4f electrons held in the core, so their moment and levels are left out. Its PAW file is pslibrary's, regenerated with an added f projector that was set by agreement with VASP.", "Without spin–orbit coupling, the gap in r²SCAN of a compound of Pb, Bi or Po can be far wider than the real one, as it is in PbTe and Bi₂Te₃.", "The ground state's values with spin–orbit coupling are our DFT code's without it, plus the changes that VASP finds in r²SCAN, since our DFT code can't add it with our PAW files that hold 4f electrons in the core."], "caution": "Some of these results are doubtful; see the notes after them.", "values": {"host_band_gap_eV": 0.24, "stable_charges": [0, -1], "transition_levels": [{"charges": "0/-1", "above_valence_band_eV": 0.0, "below_conduction_band_eV": 0.24, "kind": "shallow acceptor"}]}, "structure": {"cell": {"a": 6.668}, "sites": [["Dy", "4a", 0, 0, 0], ["Pd", "4c", 0.25, 0.25, 0.25], ["Bi", "4b", 0.5, 0.5, 0.5]], "relaxed_in": "r²SCAN", "starting_structure": "a calculated one from the Materials Project"}, "ground_state": {"method": "r²SCAN", "program": "our DFT code", "energy_above_hull_meV_per_atom": 0, "magnetic_order_without_4f_moments": "none"}, "notes_on_the_results": {"notes": ["Charges from +1 to −1 were calculated, in a supercell of 48 atoms whose images lie 11.5 Å apart. There, at one mean-value k-point, away from Γ, VASP relaxed nine defect structures with PBEsol, and then, with r²SCAN, the best at each charge that the defect held. A relaxation stops, often at its first step in the second functional, once it is predicted to gain under 4 meV more in the first or 8 meV in the second, and that gain is counted. One that runs out of steps may have up to 50 meV left. The size correction (after Kumagai and Oba) uses a static permittivity of 20, from our DFT code's perturbation theory with r²SCAN. That functional gives this crystal a direct gap of only 0.09 eV, so the permittivity is a rough one, from a coarse k-mesh that avoids the points of high symmetry.", "VASP then ran HSE06 on two of the defect's structures and on the perfect cell, with the atoms held. Those are the states that were stable in r²SCAN or might become so, and the hybrid hasn't tested any other charge. The valence-band top is the perfect cell's highest level, moved by r²SCAN's step from its k-point to the true top, and the gap of 0.2 eV is HSE06's by our DFT code. Spin–orbit coupling is left out, and may narrow that gap by up to about 1 eV. The 4f electrons of Dy are held in the core, so any band edge, level or trapping that they would bring is left out.", "As the Fermi level rises through the gap, the defect's charge goes from 0 to −1. (0/−1) is shallow: no deeper state of its hole was found, and a hydrogen-like model with a calculated band mass of 0.25 free-electron masses binds it by under 0.01 eV. No positive state was found to be stable in the gap.", "Counting from the valence-band top, the study from r²SCAN's energies, in the same gap, has (0/−1) shallow, under 0.01 eV from the valence-band top by a hydrogen-like model.", "At a charge of −1, it has 3 Dy at 2.46 to 2.49 Å and 3 Pd at 2.77 to 2.83 Å, where Bi had 4 Pd at 2.89 Å and 6 Dy at 3.33 Å (of which 3 Dy are now 3.99 to 4.05 Å away and 1 Pd is now 4.06 Å away), and lies 1.0 Å off the site.", "In HSE06 some of the charge is in a band at a charge of 0, so that state is left out.", "These further numbers aren't settled. A state at a charge of 0 isn't counted, since some of the charge is in a band. If it is counted, then by HSE06's own states, at 0 and −1, (0/−1) lies 0.37 eV inside the valence band. The energy of so spread a hole depends on the cell. At its one k-point, the perfect crystal's highest filled level lies 0.60 eV below the valence-band top, and the hole gains up to 0.11 eV by exchange with itself.", "With so narrow a gap in r²SCAN the bands are far from parabolic, so the band mass is rough, and so is a shallow level's depth. Only the nearest neighbours are listed, so longer bonds may be left out."]}, "run_times": {"this_property": ["Our DFT code, r²SCAN single point, 2 runs (3 atoms): 4 s (5×5×5 k-mesh) and 13 s (14×14×14 k-mesh) on 4 vCPUs (AMD EPYC).", "Our DFT code, HSE06 single point (3 atoms, 6×6×6 k-mesh): 9 s on 16 vCPUs (AMD EPYC).", "Our DFT code, HSE06 single point with band energies, 3 runs (3 atoms, 6×6×6 k-mesh, bands at 2 k-points): 20 to 24 s each on 16 vCPUs (AMD EPYC), summing to 65 s.", "Our DFT code, r²SCAN single point with band energies (3 atoms, 6×6×6 k-mesh, bands at 4 k-points): 4 s on 4 vCPUs (AMD EPYC).", "Our DFT code, r²SCAN DFPT permittivity and Born charges with their ground state (3 atoms, 5×5×5 k-mesh): 43 s on 4 vCPUs (AMD EPYC).", "Our DFT code, r²SCAN DFPT Γ-point phonons with their ground state (3 atoms, 5×5×5 k-mesh): 58 s on 4 vCPUs (AMD EPYC).", "pydefect, finite-size charge corrections, 8 runs: 2 to 9 s each on 4 vCPUs (AMD EPYC), summing to 47 s.", "Its runs, timed or not, include those on the perfect crystal, and the semilocal search for the defect's structures."]}}